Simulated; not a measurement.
{"formula": "Zn2GeSiN4", "space_group": "I-42m", "property": "dielectric response", "method": {"name": "r²SCAN perturbation theory, at 0 K", "program": "dft", "known_error": "In our tests against measurements, in r²SCAN, electronic permittivities of main-group and closed-shell compounds were typically 4% too high (65 crystals), and static ones under 20 were 4% off (85, mostly measured at room temperature)."}, "notes": ["The indices and the reflectance, at normal incidence, hold well below the gap and above the vibrations, and the polarisability is by Clausius and Mossotti's relation. A single permittivity is a mean over directions, and the single index and the reflectance follow from the mean electronic permittivity. The principal indices are listed lowest first, and the birefringence is their spread.", "Tensors have x along a and y in the plane of a and b, and a Born tensor is that of the atom at its site's listed position, with a row for each direction of the field.", "The listed frequencies are harmonic, at Γ and transverse, with each degenerate set given once. Stability away from Γ wasn't calculated.", "The static permittivity is for a cell that keeps its shape, so it leaves out any part from a piezoelectric strain.", "The remaining notes are on the crystal's structure and ground state.", "The gap in r²SCAN is typically 20 to 30% too narrow, by our tests."], "caution": "The crystal's structure or ground state is in some doubt; see the notes after the results.", "structure": {"cell": {"a": 4.309, "c": 9.227}, "sites": [["Zn", "4d", 0, 0.5, 0.25], ["Ge", "2a", 0, 0, 0], ["Si", "2b", 0, 0, 0.5], ["N", "8i", 0.2383, 0.2383, 0.3919]], "relaxed_in": "r²SCAN", "starting_structure": "a calculated one from the Alexandria database"}, "values": {"static_permittivity": 9.48, "electronic_permittivity": 5.22, "ionic_permittivity": 4.26, "refractive_index": 2.29, "principal_refractive_indices": [2.285, 2.285, 2.286], "birefringence": 0.001, "reflectance_below_the_gap": 0.153, "electronic_polarisability_Å3_per_formula_unit": 12.0, "static_permittivity_tensor": [[9.78, 0, 0], [0, 9.78, 0], [0, 0, 8.89]], "electronic_permittivity_tensor": [[5.22, 0, 0], [0, 5.22, 0], [0, 0, 5.23]], "born_charges_e": [{"site": "Zn", "mean": 1.92, "tensor": [[1.74, -0.09, 0], [0.09, 1.74, 0], [0, 0, 2.28]]}, {"site": "Ge", "mean": 3.25, "tensor": [[3.52, 0, 0], [0, 3.52, 0], [0, 0, 2.7]]}, {"site": "Si", "mean": 3.14, "tensor": [[3.46, 0, 0], [0, 3.46, 0], [0, 0, 2.49]]}, {"site": "N", "mean": -2.56, "tensor": [[-2.61, -0.34, 0.15], [-0.34, -2.61, 0.15], [0.03, 0.03, -2.44]]}], "infrared_active_frequencies_cm-1": [186, 203, 274, 373, 425, 533, 619, 667, 755, 788], "permittivity_that_each_adds": [0.02, 0.03, 0.0, 0.51, 1.01, 0.85, 0.23, 0.54, 0.9, 0.17], "other_optical_frequencies_cm-1": [199, 569, 664, 692, 779], "highest_polar_longitudinal_frequency_cm-1": 882}, "ground_state": {"method": "r²SCAN", "program": "dft", "energy_above_hull_meV_per_atom": 73, "magnetic_order": "none"}, "notes_on_the_results": {"notes": ["Of the 4.26 that the ions add to the mean permittivity, 1.01 comes from the vibration at 425 cm⁻¹ (kinetic energy 37% N, 29% Ge and 28% Si), 0.90 from that at 755 cm⁻¹ (69% N and 30% Si) and 0.85 from that at 533 cm⁻¹ (71% N and 24% Si). The lowest vibration that adds 0.1 or more is at 373 cm⁻¹ (37% Zn, 36% Si and 27% N), and adds 0.51. The polar vibrations' mean frequency, weighted by what each adds and taken over inverse squares, is 514 cm⁻¹. That leaves out those under 373 cm⁻¹, which together add only 0.05.", "The lowest optical vibration's kinetic energy is 51% Zn and 36% Ge, and the highest one's 75% N and 25% Si.", "The remaining notes are on the crystal's structure and ground state.", "Another structure of this formula, one from the Materials Project in space group P2_1, lies 67 meV per atom below the crystal."]}, "run_times": {"this_property": ["r²SCAN DFPT Γ-point phonons, permittivity and Born charges with their ground state (8 atoms, 200 k-points, further k-points of its own for the field's response): 21 s on 16 vCPUs (Intel Xeon)."]}}